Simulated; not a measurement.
{"formula": "CdSnP2", "space_group": "I-42d", "property": "the electronic and static permittivities, Born charges and optical vibrations at Γ", "method": {"name": "the dielectric response, starting from the crystal as relaxed in r²SCAN0", "program": "our DFT code", "run_in": "r²SCAN0", "by_quantity": ["birefringence: r²SCAN0, of the electrons alone, at long wavelengths; in size", "refractive index: r²SCAN0, of the electrons alone, at long wavelengths"], "in_general": "Perturbation theory gives the electronic permittivity and, except in most magnets, the Born charges. Where it can't take the ground state's functional, another stands in. Harmonic vibrations give the ions' part. Against measurements, r²SCAN's electronic permittivity was typically 5% off (HSE06's 2%), at worst 31% high or 66% low, and the top frequency 3%. Across 120 crystals, r²SCAN's static permittivity was typically 4% off below 20, and 21% above. Our DFT code gives the electrons' response and force constants. A repeat uses VASP. Our own scripts take slopes where runs give only forces or Berry phases, impose symmetry and sum rules, find the modes, and apply Gonze and Lee's formulas.", "caveats": ["Our DFT code calculated the response to a field and the vibrations at Γ by perturbation theory in r²SCAN0, for the relaxed crystal. The force constants come from a coarser k-mesh than usual, and are corrected by the change that r²SCAN shows between the two. The field's k-mesh was a little too coarse. So the response is corrected by two thirds of the change that r²SCAN shows from that mesh to a converged one, since HSE06's electronic permittivity changed by about that share in our tests."]}, "values": {"electronic_permittivity": 8.96, "static_permittivity": 11.5, "refractive_index": 2.993, "birefringence": 0.031, "lowest_optical_vibration_at_Γ_in_cm⁻¹": 64, "highest_vibration_at_Γ_without_the_longitudinal_shift_in_cm⁻¹": 364, "highest_vibration_at_Γ_with_the_longitudinal_shift_in_cm⁻¹": 376}, "structure": {"cell": {"a": 5.908, "c": 11.519}, "sites": [["Cd", "4a", 0, 0, 0], ["Sn", "4b", 0, 0, 0.5], ["P", "8d", 0.2597, 0.25, 0.125]], "relaxed_in": "r²SCAN0", "starting_structure": "a calculated one from the Materials Project"}, "notes_on_the_results": {"notes": ["Our DFT code calculated the response to a field and the vibrations at Γ by perturbation theory in r²SCAN0, for the relaxed crystal. The force constants come from a coarser k-mesh than usual, and are corrected by the change that r²SCAN shows between the two. The field's k-mesh was a little too coarse. So the response is corrected by two thirds of the change that r²SCAN shows from that mesh to a converged one, since HSE06's electronic permittivity changed by about that share in our tests. Uncorrected, its mean is 8.70.", "Electronic permittivity ε∞, with the ions held: 8.89 in the plane of a and b and 9.08 along c, with a mean of 8.96. Well below the gap and above the vibrations, the mean gives a refractive index of 2.993, and the birefringence is 0.031, with the higher index for a field along c.", "Born charges in e, as means over directions: Cd +2.07, Sn +2.66, P −2.37.", "Static permittivity, with the ions free and the cell held: 11.5 in the plane of a and b and 11.6 along c, with a mean of 11.5. Of the 2.59 that the ions add to the mean, 0.77 comes from the vibration at 320 cm⁻¹ (kinetic energy 79% P and 18% Sn), 0.71 from that at 281 cm⁻¹ (83% P and 11% Cd) and 0.61 from that at 283 cm⁻¹ (86% P and 12% Cd). The lowest vibration that adds 0.1 or more is at 151 cm⁻¹ (52% Sn and 45% Cd), and adds 0.15. The polar vibrations' mean frequency, weighted by what each adds and taken over inverse squares, is 277 cm⁻¹. That leaves out those under 151 cm⁻¹, which together add only 0.05.", "Optical vibrations at Γ, without the longitudinal shift, in cm⁻¹: 64* (×2), 80*, 81, 101* (×2), 151* (×2), 180, 281*, 283* (×2), 292, 309, 320* (×2), 345, 350, 352* (×2), 364*. Those marked * are infrared-active. The lowest one's kinetic energy is 73% Cd, 15% Sn and 12% P, and the highest one's 88% P and 12% Sn. With the field that a long polar wave brings, the highest frequency in any direction is 376 cm⁻¹."]}, "run_times": {"this_calculation": ["Our DFT code, r²SCAN0 DFPT Γ-point phonons with their ground state (8 atoms, 32 k-points): 10 min on 16 vCPUs (AMD EPYC).", "Our DFT code, r²SCAN DFPT Γ-point phonons with their ground state (8 atoms, 32 k-points): 1.7 min on 4 vCPUs (AMD EPYC).", "Our DFT code, r²SCAN DFPT Γ-point phonons with their ground state (8 atoms, 147 k-points): 73 s on 16 vCPUs (AMD EPYC).", "Our DFT code, r²SCAN0 single point (8 atoms, 36 k-points): 51 s on 16 vCPUs (Intel Xeon).", "Our DFT code, r²SCAN0 DFPT permittivity and Born charges with their ground state (8 atoms, 36 k-points): 4.3 min on 16 vCPUs (AMD EPYC).", "Our DFT code, r²SCAN0 DFPT permittivity and Born charges with their ground state (8 atoms, 147 k-points): 10 min on 32 vCPUs (AMD EPYC).", "Our DFT code, r²SCAN DFPT permittivity and Born charges with their ground state (8 atoms, 36 k-points): 60 s on 4 vCPUs (AMD EPYC).", "Our DFT code, r²SCAN DFPT permittivity and Born charges with their ground state, 3 runs (8 atoms): from 72 s (147 k-points) to 7.1 min (432 k-points, 1,512-point non-uniform k-mesh for the field's response in a reduced basis) on 16 vCPUs, summing to 11 min.", "Together these used 13 vCPU-hours."]}}